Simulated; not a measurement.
{"formula": "Ce4NS3Cl3", "space_group": "Cmc2_1", "property": "surface energy and band edges", "of": {"face": "(1 0 0)", "termination": "Cl (out of CeSCl), with CeS (out of CeSCl) at 0.97 Å and Ce2NSCl at 2.84 Å beneath it as cut"}, "method": {"name": "r²SCAN on a slab", "program": "dft", "known_error": "Magnets with a gap are untested, and on ten faces of other crystals ionisation energies were on average 0.8 eV too low in r²SCAN and 0.4 eV off in HSE06, and up to 1.7 and 1.1 too low."}, "notes": ["The slab was started in the crystal's magnetic order, and no other was tried at the face.", "Its f electrons can settle in other orbitals than the crystal's, which isn't checked directly. In our tests that moved a metal's surface energy by about 0.1 J/m², and made an oxide's far too high.", "The band edges are the crystal's own, and leave out the face's states in the gap.", "The moments are sizes, for each element's outermost atoms, however deep those lie. Each is within a sphere whose radius is about 0.4 of its atom's shortest bond, so a change in that bond at the face changes the value by that alone.", "The cut isn't flat, but goes round some atoms.", "The cut breaks 7.1 Ce–Cl (2.95 to 2.97 Å) and 7.1 Ce–S (3.20 to 3.22 Å) bonds per nm², for the two new faces together.", "The slab's atoms weren't shaken in DFT, so any distortion that orders the orbitals at the face may have been missed. In our tests with a U on six faces whose ions have a choice of orbitals, shaking lowered two surface energies, by 12 and 23%.", "The slab is bare and stoichiometric. A learned potential (PET-OMat) chose its cut and starting positions, from which r²SCAN relaxed it, with its middle held. A reconstruction may have been missed.", "The remaining notes are on the crystal's structure and ground state.", "r²SCAN leaves the 4f electron of trivalent Ce at the Fermi level, which can make an insulator a metal. A partly filled 4f shell has several states in r²SCAN, and a calculation can end in one that is up to 0.1 eV per atom above the lowest.", "r²SCAN can choose the wrong magnetic order, or give one to a crystal that really has none."], "caution": "The crystal's structure or ground state is in some doubt; see the notes after the results.", "structure": {"cell": {"a": 9.366, "b": 16.211, "c": 6.947}, "sites": [["Ce", "4a", 0, 0.1597, 0], ["Ce", "4a", 0, 0.2983, 0.4571], ["Ce", "8b", 0.1993, 0.1021, 0.4578], ["N", "4a", 0, 0.1668, 0.3437], ["S", "4a", 0, 0.0285, 0.7285], ["S", "8b", 0.2004, 0.2333, 0.7422], ["Cl", "4a", 0, 0.3721, 0.0707], ["Cl", "8b", 0.1966, 0.4344, 0.5655]], "relaxed_in": "r²SCAN", "starting_structure": "a calculated one from the Materials Project", "slab": {"atoms": 110, "thickness_A": 23.4, "surface_cell": {"a": 6.95, "b": 16.21, "gamma": 90.0}}}, "values": {"surface_energy_J_per_m2": 0.37, "ionisation_energy_eV": 4.31, "electron_affinity_eV": 3.5, "gap_at_face_eV": 0.6, "filled_surface_states_above_valence_top_eV": 0.21, "tensile_surface_stress_averaged_over_directions_N_per_m": 0.1, "outer_atoms_move_out_from_slab_middle_A": {"Cl": -0.13}, "moment_within_spheres_of_topmost_atoms_μB": {"Ce": 0.94}, "their_moment_within_spheres_in_the_crystal_μB": {"Ce": 0.94}}, "ground_state": {"method": "r²SCAN", "program": "dft", "energy_above_hull_meV_per_atom": 0, "magnetic_order": "ferrimagnetic"}, "notes_on_the_results": {"notes": ["A calculation of the band edges in HSE06 failed.", "The remaining notes are on the crystal's structure and ground state.", "The crystal's relaxation began in space group P6_3mc with 22 atoms in the primitive cell, and didn't keep that symmetry.", "Beside the open 4f shell of trivalent Ce, the gap in r²SCAN usually opens at the 4f levels, and one of this size was typically a third of HSE06's in our tests."]}, "run_times": {"this_property": ["The learned potential PET-OMat, first guess at the structure, which DFT may not use (22 atoms): 7 s on 4 vCPUs (Intel Xeon).", "The learned potential PET-OMat, screening and relaxations of candidate slabs, 3 runs (at most 96 atoms): from 61 s (1 face) to 4.1 min (12 faces) on 16 vCPUs (Intel Xeon), summing to 6.5 min.", "r²SCAN relaxation in a fixed cell, 5 runs (spin-polarised, cell with vacuum): from 5.4 min (44 atoms, 12 k-points, 6 steps) to 23 min (66 atoms, 12 k-points, 10 steps) on 16 vCPUs (AMD EPYC), summing to 55 min.", "r²SCAN relaxation in a fixed cell (110 atoms, 8 k-points, spin-polarised, cell with vacuum, 10 steps): 42 min on 32 vCPUs (AMD EPYC).", "r²SCAN single point, 9 runs (spin-polarised): from 3.3 min (22 atoms, 80 k-points) to 41 min (110 atoms, 10 k-points, cell with vacuum) on 16 vCPUs (AMD EPYC), summing to 94 min.", "r²SCAN single point with band energies, 4 runs (spin-polarised): from 3.0 min (22 atoms, 45 k-points, bands at 1 k-point) to 49 min (110 atoms, 10 k-points, bands at 17 k-points, cell with vacuum) on 16 vCPUs (AMD EPYC), summing to 82 min.", "HSE06 single point with band energies, with its SCF unconverged, 2 runs (22 atoms, 3×3×3 k-mesh, bands at 4 k-points, spin-polarised): 2.4 to 4.8 min each on 32 vCPUs (AMD EPYC).", "PBEsol+U single point, with its SCF unconverged, 2 runs (22 atoms, 8 k-points, spin-polarised): 14 to 19 min each on 4 vCPUs (AMD EPYC).", "PBEsol+U single point, with its SCF unconverged (22 atoms, 8 k-points, spin-polarised): 15 min on 16 vCPUs (AMD EPYC).", "HSE06 single point, with its SCF unconverged, 2 runs (22 atoms, 3×3×3 k-mesh, spin-polarised): 4.3 to 4.5 min each on 32 vCPUs (AMD EPYC).", "Together these used 100 vCPU-hours.", "These runs were for 3 cuts of its faces together."]}}